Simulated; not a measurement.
{"material": "amorphous TiO₂", "defect": "Zr in place of Ti", "method": "These results are calculated by density functional theory, in the hybrid HSE06 unless a key names another functional. The film is modelled by 6 periodic cells, with no surface, which were chosen from 8 for a low energy and a wide gap. First the learned potential PET-MAD-S 1.6 quenched them from the melt at about 50 K/ps, with springs to keep hot anions from pairing. r²SCAN then aged each by keeping whichever of over 100 local disturbances lowered it, and r²SCAN+rVV10 relaxed it to zero stress. Plain r²SCAN then relaxed its atoms once more. Each site is a random Ti atom of a cell. The film only relaxes about the defect, and isn't melted or annealed with it, so an impurity that was there during growth may be bonded otherwise. Our plane-wave PAW DFT code relaxed each charge at fixed volume and spin, first in r²SCAN (500 eV) from distorted starts and from the neighbouring charges' structures, and then in HSE06 (450 eV) from the best of those, at Γ. Spin–orbit coupling and zero-point motion are left out. Charged cells have Kumagai and Oba's correction, and vertical levels that of Gake et al., both in our own code, with the film's dielectric constants from perturbation theory in r²SCAN, at Γ in one to three of its cells.", "known_error": "In our tests, mostly on vacancies, H and main-group guests in oxides and nitrides, a site's thermodynamic level in HSE06 moved by 0.05 eV in VASP at the same structures (root mean square), by 0.2 in a cell four times as large, and by 0.2 with 60% more starts, which moved a mean of six sites by 0.1. Most hardly moved, and a few by 1 eV or more. Those starts moved HSE06's vertical levels by 0.4 eV, and formation energies in both HSE06 and r²SCAN by 0.2, apart from two sites in Si₃N₄. Where we compared them, HSE06's gaps of such cells lay from about 1.5 eV under measured ones (SiO₂ and AlN) to about 1 over (Nb₂O₅), so whether a level near an edge is in a real film's gap isn't settled.", "check_against_measurements": "In HSE06, eleven vertical levels in amorphous oxides were 0.9 eV from measured absorption, photoemission and detrapping energies (root mean square), which misses our bar of 0.6, though an absorption also has the attraction that these leave out. The error in a change was 1.2 eV, against 2.1 for predicting none. HSE06's thermodynamic levels in two silicate glasses failed against redox potentials in melts: under 80% of pairs were in order, and changes were worse than predicting none. A melt compensates each charge and these cells don't, and the errors follow the defect's charge, by about 1 eV for each unit.", "definitions": "A level is the Fermi level at which two relaxed charges are equal in energy, whatever barrier lies between them. A vertical level keeps the atoms of its first charge, and has no attraction between electron and hole. Each method's edges are its own highest filled and lowest empty levels of the same cell with nothing added. They can be tail states, and they and the film's own traps can lie on the miscoordinated atoms that a fast quench leaves. U is the level at which a charge gains an electron less that at which it loses one. It is given only at sites where every carrier is on or beside the defect, and the spin on the Zr changes in both steps with no bond between anions made or broken, so its mean needn't be the difference of the mean levels. A carrier counts as spread if under about half of it lies in a sphere of 15 atoms' volume. So small a cell can't hold a shallow, hydrogen-like state. A state with no unpaired electron is spin-restricted. Each method has its own state of each charge, which is the lowest that it found, except that one with a spread carrier has to be 0.7 eV lower to count, and one with a carrier trapped elsewhere 0.5 eV. Charges that weren't tried can be lower, as the film itself can trap further carriers. A bond is any contact within 0.45 Å of the covalent radii's sum that no third atom bridges at over 80°. Formation energies have the Fermi level at the method's own valence edge, and exchange atoms with ω-Zr and ω-Ti. They leave out what the glass itself gained, where undoing the defect shows a gain. If the Zr held all the change, its formal valence would be the charge plus 4.", "charges_tried": ["+1", "0", "−1"], "sites": 6, "levels": [{"charges": "+1/0", "above_valence_edge_in_hse06_ev": {"mean": 0.85, "standard_deviation": 0.17, "sites": 6}, "below_conduction_edge_in_hse06_ev": {"mean": 3.39, "standard_deviation": 0.16, "sites": 6}, "above_valence_edge_by_site_in_hse06_ev": [0.83, 1.15, 0.75, 0.95, 0.78, 0.66], "above_valence_edge_in_r2scan_ev": {"mean": 0.29, "standard_deviation": 0.19, "sites": 6}, "notes_on_hse06": ["At all 6 sites the spin changes on the atoms beside the Zr, and hardly on the Zr itself."]}, {"charges": "0/−1", "above_valence_edge_in_hse06_ev": {"mean": 3.55, "standard_deviation": 0.11, "sites": 6}, "below_conduction_edge_in_hse06_ev": {"mean": 0.69, "standard_deviation": 0.1, "sites": 6}, "above_valence_edge_by_site_in_hse06_ev": [3.52, 3.56, 3.7, 3.39, 3.64, 3.51], "above_valence_edge_in_r2scan_ev": {"mean": 2.91, "standard_deviation": 0.03, "sites": 6}, "notes_on_hse06": ["At all 6 sites a carrier lies mainly on the film's atoms beyond the defect's first neighbours at charge −1, in a trap that the film has anyway or that the defect made."]}], "vertical_levels": [{"from_charge": "+1", "to_charge": "0", "above_valence_edge_in_hse06_ev": {"mean": 2.44, "standard_deviation": 0.28, "sites": 6}, "below_conduction_edge_in_hse06_ev": {"mean": 1.8, "standard_deviation": 0.26, "sites": 6}, "above_valence_edge_by_site_in_hse06_ev": [2.38, 2.77, 2.31, 2.8, 2.25, 2.14]}], "states_in_hse06": [{"charge": "+1", "sites_by_where_its_carriers_lie": {"on or beside the defect": 6}, "sites_where_it_is_the_lowest_of_the_charges_tried_somewhere_in_the_gap": 6, "sites_by_unpaired_electrons": {"1": 6}, "sites_by_element_with_most_spin": {"O": 6}, "spin_on_the_added_Zr_where_the_state_has_unpaired_electrons": {"mean": -0.01, "standard_deviation": 0.01, "sites": 6}, "bonds_of_the_added_Zr": {"O": {"mean_number": 6.3, "mean_length_angstrom": 2.12}}, "formation_energy_in_r2scan_ev": {"mean": -1.04, "standard_deviation": 0.11, "sites": 6}}, {"charge": "0", "sites_where_it_is_the_lowest_of_the_charges_tried_somewhere_in_the_gap": 6, "sites_by_unpaired_electrons": {"0": 6}, "bonds_of_the_added_Zr": {"O": {"mean_number": 6.0, "mean_length_angstrom": 2.09}}, "formation_energy_in_r2scan_ev": {"mean": -0.76, "standard_deviation": 0.19, "sites": 6}}, {"charge": "−1", "sites_by_where_its_carriers_lie": {"some trapped elsewhere in the film": 6}, "sites_where_it_is_the_lowest_of_the_charges_tried_somewhere_in_the_gap": 6, "sites_by_unpaired_electrons": {"1": 6}, "sites_by_element_with_most_spin": {"Ti": 6}, "spin_on_the_added_Zr_where_the_state_has_unpaired_electrons": {"mean": 0.0, "standard_deviation": 0.0, "sites": 6}, "bonds_of_the_added_Zr": {"O": {"mean_number": 6.0, "mean_length_angstrom": 2.09}}, "formation_energy_in_r2scan_ev": {"mean": 2.15, "standard_deviation": 0.16, "sites": 6}}], "film": {"cells": 6, "atoms_in_a_cell": {"O": 72, "Ti": 36}, "atoms_of_all_its_cells_by_number_of_bonds_in_r2scan": {"O": {"2": 92, "3": 292, "4": 48}, "Ti": {"4": 3, "5": 57, "6": 137, "7": 19}}, "density_in_r2scan_rvv10_g_per_cm3": 3.85, "static_dielectric_constant_in_r2scan": 33.0, "electronic_dielectric_constant_in_r2scan": 5.6, "gap_in_hse06_ev": 4.24, "gap_in_r2scan_ev": 2.98, "cells_found_to_trap_one_hole_stably_with_nothing_added_in_hse06": "6 of 6", "level_of_that_hole_above_valence_edge_in_hse06_ev": {"mean": 1.12, "standard_deviation": 0.08, "sites": 6}, "cells_found_to_trap_one_electron_stably_with_nothing_added_in_hse06": "6 of 6", "level_of_that_electron_above_valence_edge_in_hse06_ev": {"mean": 3.54, "standard_deviation": 0.08, "sites": 6}}, "run_times": ["a batch of r²SCAN relaxations in our DFT code, 76 runs (108 atoms): 12 to 579 s each on 16 vCPUs (AMD EPYC).", "a batch of HSE06 relaxations in our DFT code, 36 runs (108 atoms): 41 to 1,250 s each on 16 vCPUs (AMD EPYC, Intel Xeon).", "a batch of HSE06 single points in our DFT code, 6 runs (108 atoms): 35 to 46 s each on 16 vCPUs (AMD EPYC)."]}